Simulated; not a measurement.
{"title": "Cl* + H* → HCl(g), at neighbouring atoms of two dimers in one row (Ge–Cl and Ge–H) on Si(001)-2×1, with its top two layers of Ge", "sort": "recombinative desorption", "process": "epitaxy on Si from the vapour, or its doping, pretreatment or contamination", "equation": "Cl* + H* → HCl(g)", "surface": "Si(001)-2×1, with its top two layers of Ge: rows of dimers, eight to a cell. It is clean but for the reacting site. The site is neighbouring atoms of two dimers in one row (Ge and Ge), of which the first bears Cl and the second H. In the equation, * marks a group on the surface.", "series": [{"series": "recombinative desorption, as the top layers change (reaction: Cl* + H* → HCl(g); crystal: Si; face: (001)-2×1; cover of the other sites: none; site: neighbouring atoms of two dimers in one row)", "what_changes": "the top layers", "here": "with its top two layers of Ge, at neighbouring atoms of two dimers in one row (Ge–Cl and Ge–H)"}, {"series": "recombinative desorption, as the reaction changes (crystal: Si; face: (001)-2×1; cover of the other sites: none; site: neighbouring atoms of two dimers in one row; top layers: with its top two layers of Ge)", "what_changes": "the reaction", "here": "Cl* + H* → HCl(g), at neighbouring atoms of two dimers in one row (Ge–Cl and Ge–H)"}, {"series": "recombinative desorption, as the site changes (reaction: Cl* + H* → HCl(g); crystal: Si; face: (001)-2×1; cover of the other sites: none; top layers: with its top two layers of Ge)", "what_changes": "the site", "here": "at neighbouring atoms of two dimers in one row (Ge–Cl and Ge–H)"}, {"series": "recombinative desorption, as the cover of the other sites changes (reaction: Cl* + H* → HCl(g); crystal: Si; face: (001)-2×1; top layers: with its top two layers of Ge; at neighbouring atoms of two dimers in one row (Ge–Cl and Ge–H))", "what_changes": "the cover of the other sites", "here": "none"}], "method": {"slab": "The slab has 7 atomic layers, and was built at the bulk's r²SCAN+rVV10 lattice constants. Its lowest two layers are held, as is the underside's ending of H. The top's reconstruction and cover were chosen, and weren't tested against others. For this record DFT relaxed all but the 64 held atoms of the slab's 146 (Ge₃₂Si₈₀H₃₃Cl), in a periodic cell of 15.37 by 15.37 Å at 90° (2.36 nm²) that is 25 Å high.", "dft": "Plane-wave PAW DFT in our DFT code, with a cutoff of 510 eV (around which the plane waves fade out), the single k-point (0.25, 0.25), Gaussian smearing of 0.02 eV and a dipole correction. Each gas is one molecule in a box, at the same cutoff. Structures were converged on r²SCAN+rVV10's own forces, to 0.03 eV/Å unless a doubt says otherwise, by our optimiser, in which a learned potential only chooses the next point. Each energy is then a single point with a search for lower electronic states, magnetic ones included. The values in HSE06-D3(BJ), rev-vdW-DF2 and RPBE are such single points on r²SCAN+rVV10's structures, and not those methods' own minima or saddles. RPBE has no dispersion term, so can put a state that dispersion binds, as it does a large adsorbed molecule, far too high.", "search": "Paths were searched with the potential PET-MAD (PET-MAD-S 1.6, learned from r²SCAN without spin), with D3(BJ) added. From 1 choice of reacting atoms it relaxed 95 poses with the bonds half made, tried to climb from 1 of them to saddles, and drove the bonds from 10 other starts, and found 11 paths, repeats included. One of the lowest paths was then tried in DFT. Each saddle has a negative curvature in DFT, and was followed down on both sides. A lower path, or another reaction altogether, may exist.", "zero_point_terms": "They are harmonic, from the vibrations of 9 atoms at and around the reacting bonds, with all the others held. Each is for r²SCAN+rVV10's own states, and needn't suit a method whose value is between others."}, "known_errors": ["This sort of step missed our check against measurements. Against 6 measured barriers to the desorption of H₂ from Si, Ge and diamond, and of HCl and HBr from Ge, with zero-point terms added and the lowest of our mechanisms for each, r²SCAN+rVV10 was off by 0.33 eV on average (15% of their mean size), and too high in 4. On the same structures the error was 0.34 eV (15%) in HSE06-D3(BJ), 0.43 eV (19%) in rev-vdW-DF2, 0.49 eV (21%) in RPBE. Of 8 differences over 0.3 eV between those cases, r²SCAN+rVV10 had the right sign in 8, and was off by 0.63 eV (39%) on average. Most of the references rest on desorption peaks with an assumed prefactor, and are uncertain by about 15%. The largest misses, on diamond, are each for one mechanism. ", "In 94 random steps of this kind, a second search with two to four times the tries found a path more than 0.1 eV lower, or one with no barrier, in 6, where barriers averaged 1.0 eV. Six slower ones hadn't ended, and neither search can find a mechanism that wasn't among its routes.", "On our structures, mostly of non-metals, VASP's single points repeated 133 of r²SCAN+rVV10's barriers to 0.008 eV on average (1% of their mean size), and 159 reaction energies to 0.012 eV (1%). A finer k-mesh moved such values by under 0.01 eV on average (under 1%), and by 0.17 eV at most.", "Energies are electronic ones, extrapolated to no smearing, with no zero-point, thermal or entropy terms and no spin–orbit coupling. They hold for this slab and coverage, and the slab's size wasn't varied for this case."], "doubts": ["Some of these results are doubtful; see the notes after them."], "reacting_bonds": {"site_and_mechanism": "the two groups join and leave", "bonds_to_form": ["Cl146–H145"], "bonds_to_break": ["Ge15–H145"], "bonds_free_to_break_or_stay": ["Ge11–Cl146"]}, "outcome": "One saddle was found on the path. The path's largest rise is from the surface before the step to the products apart.", "values": [{"quantity": "barrier", "definition": "The energy of the saddle less that of the surface before the step.", "eV": {"r²SCAN+rVV10": 1.27, "HSE06-D3(BJ)": 1.24, "rev-vdW-DF2": 1.05, "RPBE": 1.07}, "agreement": "The slab's 3 methods with dispersion span 0.22 eV, or 17% of r²SCAN+rVV10's value.", "zero_point_term_to_add_eV": {"r²SCAN+rVV10": -0.06}}, {"quantity": "largest rise", "definition": "Each method's own largest rise from one state to a later one, between the reactants and the products, among the states that it calculated. In r²SCAN+rVV10 it's from the surface before the step to the products apart.", "eV": {"r²SCAN+rVV10": 1.72, "HSE06-D3(BJ)": 1.66, "rev-vdW-DF2": 1.41, "RPBE": 1.07}, "agreement": "The slab's 3 methods with dispersion span 0.31 eV, or 18% of r²SCAN+rVV10's value.", "zero_point_term_to_add_eV": {"r²SCAN+rVV10": -0.06}}, {"quantity": "reaction energy", "definition": "The energy of the products apart less that of the surface before the step. It's negative where the step releases energy. The surface after is the lowest of 3 relaxed forms.", "eV": {"r²SCAN+rVV10": 1.72, "HSE06-D3(BJ)": 1.66, "rev-vdW-DF2": 1.41, "RPBE": 1.06}, "agreement": "The slab's 3 methods with dispersion agree on the sign, and span 0.31 eV, or 18% of r²SCAN+rVV10's value. RPBE, without dispersion, has the same sign as r²SCAN+rVV10.", "zero_point_term_to_add_eV": {"r²SCAN+rVV10": -0.06}}, {"quantity": "reaction energy before anything leaves", "definition": "The energy of the path's end less that of the surface before the step.", "eV": {"r²SCAN+rVV10": 1.27, "HSE06-D3(BJ)": 1.24, "rev-vdW-DF2": 1.05, "RPBE": 1.07}, "agreement": "The slab's 3 methods with dispersion agree on the sign, and span 0.22 eV, or 17% of r²SCAN+rVV10's value. RPBE, without dispersion, has the same sign as r²SCAN+rVV10.", "zero_point_term_to_add_eV": {"r²SCAN+rVV10": -0.05}}, {"quantity": "desorption energy of what leaves", "definition": "The energy of the products apart less that of the path's end. It includes the surface's relaxation afterwards, and no barrier to it was searched for.", "eV": {"r²SCAN+rVV10": 0.44, "HSE06-D3(BJ)": 0.42, "rev-vdW-DF2": 0.36, "RPBE": -0.01}, "agreement": "The slab's 3 methods with dispersion agree on the sign, and span 0.08 eV, or 18% of r²SCAN+rVV10's value.", "zero_point_term_to_add_eV": {"r²SCAN+rVV10": -0.01}}], "rate_constants": {"about": "log₁₀ of rates in s⁻¹ over one saddle at one site, by harmonic transition-state theory. Each takes its method's energies, and r²SCAN+rVV10's quantum vibrations of the atoms that the zero-point terms cover, with those under 50 cm⁻¹ raised to that. The spread is that of the methods with dispersion. It isn't the whole error, since tunnelling, other paths, anharmonic motion and the other atoms' entropy are left out. None is given where a barrier is too low for the theory, or from a molecule that the method binds by under 3kT. They haven't been checked against measurements, and aren't rates of growth or etching.", "tables": [{"of": "From the surface before the step over the saddle. The products lie above this saddle, so the whole step can be far slower.", "rates": [{"celsius": 400, "log10_per_second": {"r²SCAN+rVV10": 3.6, "HSE06-D3(BJ)": 3.8, "rev-vdW-DF2": 5.2, "RPBE": 5.1}, "spread_in_decades": 1.6}, {"celsius": 600, "log10_per_second": {"r²SCAN+rVV10": 5.7, "HSE06-D3(BJ)": 5.9, "rev-vdW-DF2": 7.0, "RPBE": 6.9}, "spread_in_decades": 1.3}, {"celsius": 800, "log10_per_second": {"r²SCAN+rVV10": 7.1, "HSE06-D3(BJ)": 7.2, "rev-vdW-DF2": 8.1, "RPBE": 8.0}, "spread_in_decades": 1.0}, {"celsius": 1000, "log10_per_second": {"r²SCAN+rVV10": 8.0, "HSE06-D3(BJ)": 8.1, "rev-vdW-DF2": 8.8, "RPBE": 8.8}, "spread_in_decades": 0.8}]}]}, "states": {"about": "All of these are r²SCAN+rVV10's, unless a key names another method. An atom's number is its place in the cell, and a bonded neighbour is any atom within about 1.3 times the sum of the covalent radii, which at a saddle can be a mere contact. Energies count from the surface before the step, with any arriving gas far away. An imaginary wavenumber is from DFT's curvature along a direction that the optimiser's model gave, so its size is a lower limit. Stiff vibrations are the harmonic ones above 1300 cm⁻¹, of the atoms around the reacting bonds alone. Bader's charges are left out where their basins were doubtful, and on a slab with covalent bonds between like atoms, where their signs can mislead. Löwdin's are on another scale, and are too positive by the electrons that their orbitals miss, as their mean shows. A slab's gap and edges are those of the whole thin slab at its k-points, surface states and underside included, so they aren't the material's own. Those points omit Γ, so they can overstate even the slab's gap, and serve only to compare states. Where a molecule has no bound empty level, its LUMO is a state of its box. The dipole is the whole cell's, and is positive where its positive end is on top.", "in_order": [{"state": "the surface before the step", "is": "a minimum", "energy_eV": 0.0, "lengths_Å": {"Cl146–H145": 3.93, "Ge15–H145": 1.53, "Ge11–Cl146": 2.21}, "stiff_vibrations_per_cm": [2089], "bonded_neighbours_Å": {"Ge11": "Cl146 2.21, Ge27 2.42, Ge23 2.43, Ge12 2.57", "Ge15": "H145 1.53, Ge27 2.41, Ge31 2.41, Ge16 2.48", "H145": "Ge15 1.53", "Cl146": "Ge11 2.21"}, "loewdin_charges_e": {"Ge11": 0.3, "Ge15": 0.12, "H145": 0.01, "Cl146": -0.29, "mean of all atoms": 0.04}, "gap_eV": {"r²SCAN+rVV10": 0.72, "HSE06-D3(BJ)": 1.09}, "band_edges_from_the_vacuum_eV": {"r²SCAN+rVV10": {"highest_filled": -5.2, "lowest_empty": -4.48}, "HSE06-D3(BJ)": {"highest_filled": -5.33, "lowest_empty": -4.24}}, "dipole_e_Å": -0.2}, {"state": "the path's start", "is": "a minimum", "energy_eV": 0.0, "lengths_Å": {"Cl146–H145": 3.92, "Ge15–H145": 1.53, "Ge11–Cl146": 2.21}}, {"state": "the saddle", "is": "a saddle", "energy_eV": 1.27, "lengths_Å": {"Cl146–H145": 1.42, "Ge15–H145": 2.07, "Ge11–Cl146": 2.6}, "angles_deg": {"Ge15–H145–Cl146": 160, "Ge11–Cl146–H145": 88}, "imaginary_wavenumber_per_cm": 46, "bonded_neighbours_Å": {"Ge11": "Ge27 2.42, Ge23 2.44, Ge12 2.55, Cl146 2.60", "Ge15": "Ge31 2.48, Ge27 2.48, Ge16 2.49", "H145": "Cl146 1.42", "Cl146": "H145 1.42, Ge11 2.60"}, "loewdin_charges_e": {"Ge11": 0.23, "Ge15": -0.14, "H145": 0.18, "Cl146": -0.09, "mean of all atoms": 0.04}, "gap_eV": {"r²SCAN+rVV10": 0.79, "HSE06-D3(BJ)": 1.17}, "dipole_e_Å": 0.0}, {"state": "the path's end", "is": "a minimum", "energy_eV": 1.27, "lengths_Å": {"Cl146–H145": 1.41, "Ge15–H145": 2.1, "Ge11–Cl146": 2.6}, "stiff_vibrations_per_cm": [1399], "bonded_neighbours_Å": {"Ge11": "Ge27 2.42, Ge23 2.43, Ge12 2.55, Cl146 2.60", "Ge15": "Ge27 2.48, Ge31 2.48, Ge16 2.49", "H145": "Cl146 1.41", "Cl146": "H145 1.41, Ge11 2.60"}, "loewdin_charges_e": {"Ge11": 0.22, "Ge15": -0.14, "H145": 0.19, "Cl146": -0.09, "mean of all atoms": 0.04}, "gap_eV": {"r²SCAN+rVV10": 0.79, "HSE06-D3(BJ)": 1.17}, "dipole_e_Å": 0.01}, {"state": "the surface after the step", "is": "a minimum", "bonded_neighbours_Å": {"Ge11": "Ge27 2.40, Ge23 2.40, Ge12 2.52", "Ge15": "Ge31 2.50, Ge27 2.50, Ge16 2.52"}, "loewdin_charges_e": {"Ge11": 0.23, "Ge15": -0.08, "mean of all atoms": 0.04}, "gap_eV": {"r²SCAN+rVV10": 0.76, "HSE06-D3(BJ)": 1.15}, "band_edges_from_the_vacuum_eV": {"r²SCAN+rVV10": {"highest_filled": -5.05, "lowest_empty": -4.28}, "HSE06-D3(BJ)": {"highest_filled": -5.17, "lowest_empty": -4.02}}, "dipole_e_Å": 0.0}, {"state": "the leaving gas", "is": "a molecule of HCl", "lengths_Å": {"Cl146–H145": 1.28}, "stiff_vibrations_per_cm": [2974], "bonded_neighbours_Å": {"H145": "Cl146 1.28", "Cl146": "H145 1.28"}, "loewdin_charges_e": {"H145": 0.28, "Cl146": -0.19, "mean of all atoms": 0.05}, "homo_lumo_gap_eV": {"r²SCAN+rVV10": 7.77, "HSE06-D3(BJ)": 8.29}}]}, "structures": {"about": "Positions in Å of the reacting groups and the atoms that hold them, with the vacuum along +z. The slab is periodic in its plane, so two bonded atoms may be printed a cell apart. The minima and saddles are r²SCAN+rVV10's.", "the path's start": "Ge11 8.48 7.65 15.09; Ge12 11.00 7.66 15.58; Ge15 8.33 11.52 15.07; Ge16 10.77 11.51 14.65; Ge23 7.77 5.68 13.84; Ge27 7.73 9.56 13.80; Ge31 7.71 13.46 13.78; H145 7.95 11.56 16.55; Cl146 7.37 7.71 16.99", "the saddle": "Ge11 8.59 7.74 14.84; Ge12 11.03 7.70 15.56; Ge15 8.22 11.45 15.39; Ge16 10.60 11.50 14.66; Ge23 7.73 5.66 13.89; Ge27 7.80 9.71 13.68; Ge31 7.71 13.33 13.87; H145 7.68 9.86 16.61; Cl146 7.46 8.53 17.04", "the path's end": "Ge11 8.59 7.73 14.83; Ge12 11.03 7.70 15.55; Ge15 8.22 11.45 15.40; Ge16 10.60 11.50 14.66; Ge23 7.73 5.66 13.89; Ge27 7.80 9.71 13.68; Ge31 7.71 13.33 13.87; H145 7.68 9.83 16.62; Cl146 7.46 8.50 17.04"}, "notes_on_the_results": {"doubts": ["A further relaxation, which began with an unpaired electron on each lone dangling bond, lowered the surface before the step by 0.28 eV in r²SCAN+rVV10, and the values use that form. The way to it wasn't calculated, and any other state with two such bonds may be too high by about as much."]}, "run_times": ["relaxations with the learned potential PET-MAD and D3(BJ) (146 atoms): 62 s on 8 vCPUs (AMD EPYC).", "r²SCAN+rVV10 relaxation in our DFT code, with the learned potential PET-MAD choosing the steps, 8 runs (144 to 148 atoms): 85 to 326 s each on 16 vCPUs (AMD EPYC, Intel Xeon).", "r²SCAN+rVV10 single point in our DFT code, with a search for lower electronic states, 10 runs (144 to 146 atoms): 139 to 469 s each on 16 vCPUs (AMD EPYC, Intel Xeon).", "search for the step's paths with the learned potential PET-MAD and D3(BJ) (146 atoms): 586 s on 16 vCPUs (Intel Xeon).", "r²SCAN+rVV10 search for saddles and their ends in our DFT code, with the learned potential PET-MAD choosing the steps (146 atoms): 867 s on 16 vCPUs (AMD EPYC).", "r²SCAN+rVV10 relaxation of a molecule in our DFT code, with the learned potential PET-MAD choosing the steps (2 atoms): 23 s on 8 vCPUs (Intel Xeon).", "r²SCAN+rVV10 single point of a molecule in our DFT code, with a search for lower electronic states (2 atoms): 28 s on 8 vCPUs (Intel Xeon).", "rev-vdW-DF2 single point of a molecule in our DFT code, with a search for lower electronic states (2 atoms): 40 s on 8 vCPUs (Intel Xeon).", "RPBE single point of a molecule in our DFT code, with a search for lower electronic states (2 atoms): 13 s on 8 vCPUs (AMD EPYC).", "HSE06-D3(BJ) single point of a molecule in our DFT code, with a search for lower electronic states (2 atoms): 43 s on 8 vCPUs (Intel Xeon).", "rev-vdW-DF2 single point in our DFT code, with a search for lower electronic states (146 atoms): 121 s on 16 vCPUs (Intel Xeon).", "RPBE single point in our DFT code, with a search for lower electronic states (146 atoms): 230 s on 16 vCPUs (Intel Xeon).", "HSE06-D3(BJ) single point in our DFT code, with a search for lower electronic states (146 atoms): 1,752 s on 16 vCPUs (Intel Xeon).", "rev-vdW-DF2 single points on 3 structures in our DFT code, with a search for lower electronic states (146 atoms): 427 s on 16 vCPUs (Intel Xeon).", "RPBE single points on 3 structures in our DFT code, with a search for lower electronic states (146 atoms): 856 s on 16 vCPUs (Intel Xeon).", "HSE06-D3(BJ) single points on 3 structures in our DFT code, with a search for lower electronic states (146 atoms): 2,445 s on 16 vCPUs (AMD EPYC).", "r²SCAN+rVV10 force constants by finite differences in our DFT code, 4 runs (144 to 146 atoms): 778 to 1,212 s each on 16 vCPUs (AMD EPYC).", "r²SCAN+rVV10 force constants by finite differences in our DFT code (2 atoms): 42 s on 8 vCPUs (AMD EPYC)."]}